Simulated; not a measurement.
{"formula": "SrErInBr6", "space_group": "P-31c", "property": "effective masses", "method": {"name": "r²SCAN+rVV10 without spin–orbit coupling or phonons, as the bare bands' conductivity masses, averaged over each edge's carriers at 300 K", "program": "Our DFT code and BoltzTraP2 26.3.1", "known_error": "We have no test with 4f electrons in the core, and in our tests against HSE06 with spin–orbit coupling, r²SCAN's mean masses were 8% off for the electrons of 12 semiconductors and 13% off for the holes of nine, which were mostly too light."}, "notes": ["A carrier's mass is the harmonic mean over directions.", "The distance to the next band is the least at one k-point, among the states within 0.1 eV of the edge.", "Spin–orbit coupling on its heavy atoms can change the masses markedly.", "Real 4f levels, which are left out, can lie within the gap, and then take the place of a band edge.", "The remaining notes are on the crystal's structure and ground state.", "Er is calculated as trivalent, with its 4f electrons held in the core, so their moment and levels are left out. Its PAW file is pslibrary's, regenerated with an added f projector that was set by agreement with VASP.", "The gap in r²SCAN+rVV10 is usually too narrow, but the 4f levels that are left out, above all Pr's and Tb's, can really lie inside a wide gap, and make the real one narrower still."], "structure": {"cell": {"a": 7.564, "c": 13.256}, "sites": [["Sr", "2c", "1/3", "2/3", 0.25], ["Er", "2d", "2/3", "1/3", 0.25], ["In", "2b", 0, 0, 0], ["Br", "12i", 0.0268, 0.379, 0.6283]], "relaxed_in": "r²SCAN+rVV10", "starting_structure": "a calculated one from the Alexandria database"}, "values": {"electron_mass_mₑ": 1.2, "electron_masses_by_direction_mₑ": {"in the ab plane": 1.5, "along c": 0.91}, "electron_density_of_states_mass_mₑ": 2.5, "effective_density_of_conduction_states_at_300_K_per_cm3": 9.9e+19, "conduction_bottom_at": "M", "distance_to_the_next_conduction_band_eV": 0.07, "hole_mass_mₑ": 0.76, "hole_masses_by_direction_mₑ": {"in the ab plane": 0.77, "along c": 0.75}, "hole_density_of_states_mass_mₑ": 0.72, "effective_density_of_valence_states_at_300_K_per_cm3": 1.5e+19, "valence_top_at": "Γ", "distance_to_the_next_valence_band_eV": 0.45}, "ground_state": {"method": "r²SCAN+rVV10", "program": "our DFT code", "energy_above_hull_meV_per_atom": 39, "magnetic_order_without_4f_moments": "none"}, "run_times": {"this_property": ["Our DFT code, r²SCAN+rVV10 single point with band energies, 5 runs (18 atoms, 18 k-points): from 12 s (bands at 18 k-points) to 68 s (bands at 320 k-points) on 16 vCPUs (Intel Xeon), summing to 3.0 min.", "Our DFT code, r²SCAN+rVV10 single point with band energies (18 atoms, 18 k-points, bands at 3 k-points): 27 s on 4 vCPUs (Intel Xeon).", "BoltzTraP2, band interpolation and Boltzmann transport (18 atoms, 8 bands, 348 irreducible k-points): 8 s on 4 vCPUs (Intel Xeon).", "Together these used 50 vCPU-minutes."]}}